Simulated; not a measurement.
{"material": "Ta₂Ni on c-BN(001)", "family": "contacts to nitride semiconductors", "design": {"semiconductor": "c-BN", "face": "(001)", "contact": "Ta2Ni"}, "name": "Ta₂Ni on c-BN(001)", "semiconductor": "c-BN", "semiconductor_face": "(001)", "contact": "Ta2Ni", "contact_structure": "relaxed from COD 1524530", "contact_space_group": "I4/mcm", "spin": "none, so any magnetic order is left out", "terminating_element": null, "segregated_element": null, "method": "Periodic cells of alternating semiconductor and contact, each with two interfaces and its own orientation of the contact, which takes the strain. The learned potential PET-MAD chose each cell's endings and arrangement. Our DFT code then relaxed all but the semiconductor's middle in r²SCAN (PAW, 480 eV). A barrier joins r²SCAN's Fermi level to the bulk's HSE06 band edges through the electrostatic potential in that middle, with spin–orbit coupling in the valence edge. It and the interface energy are means of the cell's two interfaces. The interface energy is against the bulk semiconductor and the strained contact, whose strain energy is the learned potential's, at the chemical potentials given, which are in the middle of any range that is left free, and against the pure element for any added atoms. That with no reservoir has each cell at the potentials that favour it least, of those that the two crystals allow. A relaxation has settled once its forces are under 0.12 eV/Å and the next step promises under 0.03 eV, or once they are under 0.35 eV/Å and two steps have gained under 0.03 eV.", "check_against_measurements": {"summary": "This method failed its comparison with measurements on such contacts. Against published electron barriers of 13 contacts on GaN and AlN, it was 1.16 eV off (root mean square), though studies of n-type and p-type layers differ by more than that among themselves. Within one study, the difference between two contacts was 1.00 eV off, which is worse than the 0.42 eV of predicting none. AlGaN₂, BN, most compounds and interface energies are unchecked. That comparison came before the search was made to favour stoichiometric faces, and a rerun of most of its cases was still worse than predicting none. The calculated gaps of GaN and AlN are 3.15 and 5.61 eV, against a measured 3.43 (Liu et al., MRS Proceedings) and 6.02 (Physical Review B 82, 075208, 2010). So these values are this method's, and aren't known to be a real contact's.", "properties": {}}, "notes": ["every interface is clean and at 0 K; the search lets the outer 3 to 4 Å of each crystal mix, which for a reactive metal can take up most or all of the contact, as that may be only 11 Å thick", "the search is short and can miss the lowest arrangement, and the barriers have no image lowering or band bending", "the k-mesh is shifted to leave out the zone's centre, so states at a band's very edge aren't sampled; a negative barrier means that the Fermi level lies in the band, and its size is rough", "VASP supplied the band edges' small steps from the k-mesh to the true extrema, and the spin–orbit shift", "in choosing the cells, any more or less N than a stoichiometric face has was priced at whichever end of the semiconductor's range of chemical potentials favours it least"], "electron_barrier_eV": 2.99, "hole_barrier_eV": 2.79, "hse06_band_gap_eV": 5.78, "interface_energy_J_per_m2": 3.69, "interface_energy_with_no_reservoir_J_per_m2": 3.71, "values_are": "means over the cells", "cells_without_a_result": 0, "barrier_standard_error_eV": 0.28, "barrier_standard_error_is": "from these cells' scatter", "chemical_potentials_against_the_elements_eV": {"B": -1.32, "N": -1.32, "Ta": -0.19, "Ni": -0.38}, "cells": [{"contact_face": "(101)", "contact_strains_percent": [5.3, 2.0], "area_angstrom2": 52.2, "formula": "B69N69Ni14Ta29", "electron_barrier_eV": 3.27, "hole_barrier_eV": 2.51, "interface_energy_J_per_m2": 3.71, "rough_electron_barriers_at_the_semiconductors_upper_and_lower_faces_from_the_field_in_its_middle_eV": [3.52, 3.01], "k_mesh": [6, 4, 1], "largest_force_eV_per_angstrom": 0.213, "relaxation_settled": true, "thickest_mixed_layer_angstrom": 0.0, "contact_atoms": 43, "contact_atoms_over_3.6_angstrom_from_the_semiconductors": 25, "structure_from_the_learned_potential": {"lattice_angstrom": [[-5.11, 0.0, 0.0], [-2.555, -10.22, 0.0], [-0.751, 4.67, 29.288]], "species": ["Ta", "Ta", "Ni", "Ni", "Ta", "Ta", "Ta", "Ta", "Ni", "Ni", "Ta", "Ta", "B", "N", "N", "N", "N", "N", "B", "B", "B", "B", "B", "B", "B", "B", "N", "N", "N", "N", "N", "N", "N", "N", "B", "B", "B", "B", "B", "B", "B", "B", "N", "N", "N", "N", "N", "N", "N", "N", "B", "B", "B", "B", "B", "B", "B", "B", "N", "N", "N", "N", "N", "N", "N", "N", "B", "B", "B", "B", "B", "B", "B", "B", "N", "N", "N", "N", "N", "N", "N", "N", "B", "B", "B", "B", "B", "B", "B", "B", "N", "N", "N", "N", "N", "N", "N", "N", "B", "B", "B", "B", "B", "B", "B", "B", "N", "N", "N", "N", "N", "N", "N", "N", "B", "B", "B", "B", "B", "B", "B", "B", "N", "N", "N", "N", "N", "N", "N", "N", "B", "B", "B", "B", "B", "B", "B", "B", "N", "N", "N", "N", "N", "N", "N", "N", "B", "B", "B", "B", "Ta", "Ta", "Ta", "Ni", "Ni", "Ta", "Ta", "Ta", "Ta", "Ni", "Ni", "Ta", "Ta", "Ta", "Ta", "Ni", "Ni", "Ta", "Ta", "Ta", "Ta", "Ni", "Ni", "Ta", "Ta", "Ta", "Ta", "Ni", "Ni", "Ta", "Ta"], "cartesian_positions_angstrom": [[-5.268, -5.482, -11.757], [-3.962, -0.401, -11.694], [-3.942, -3.165, -11.356], [-5.187, -8.22, -11.327], [-2.618, -7.421, -11.104], [-1.369, -2.356, -11.037], [-3.869, -9.971, -10.017], [-2.599, -4.889, -9.871], [-5.206, -4.004, -9.458], [-6.372, -9.219, -9.447], [-5.104, -6.705, -9.243], [-3.747, -1.861, -9.191], [-1.283, -1.839, -8.447], [-6.362, -5.114, -8.202], [-3.861, -5.189, -8.187], [-6.443, -7.779, -8.117], [-1.267, -0.249, -7.999], [-3.829, -0.182, -7.989], [-2.552, -5.115, -7.305], [-5.116, -5.075, -7.268], [-5.114, -2.476, -7.2], [-2.549, -2.468, -7.194], [-2.55, -0.048, -7.163], [-5.102, -0.049, -7.167], [-5.255, -7.699, -7.149], [-2.358, -7.7, -7.118], [-2.545, -3.818, -6.39], [-5.106, -3.802, -6.364], [-2.563, -6.402, -6.356], [-5.125, -6.382, -6.319], [-5.078, -8.953, -6.302], [-2.565, -8.95, -6.303], [-5.098, -1.282, -6.22], [-2.563, -1.286, -6.216], [-3.823, -3.815, -5.446], [-1.274, -3.814, -5.442], [-3.839, -6.392, -5.433], [-6.383, -6.378, -5.405], [-3.82, -8.937, -5.389], [-6.372, -8.954, -5.379], [-1.277, -1.285, -5.359], [-3.831, -1.286, -5.351], [-3.831, -5.106, -4.538], [-1.281, -5.1, -4.53], [-3.825, -7.654, -4.508], [-6.385, -7.657, -4.511], [-1.278, -2.569, -4.499], [-3.826, -2.572, -4.5], [-3.834, -10.213, -4.494], [-6.388, -10.214, -4.488], [-5.108, -10.222, -3.594], [-5.103, -7.655, -3.603], [-5.106, -5.105, -3.61], [-2.558, -10.221, -3.597], [-2.55, -7.656, -3.6], [-2.556, -5.107, -3.608], [-2.554, -2.563, -3.596], [-5.105, -2.566, -3.601], [-5.11, -8.942, -2.71], [-5.11, -6.387, -2.71], [-5.11, -3.832, -2.71], [-2.555, -8.942, -2.71], [-2.555, -6.387, -2.71], [-2.555, -3.832, -2.71], [-2.555, -1.278, -2.71], [-5.11, -1.278, -2.71], [-1.278, -1.278, -1.807], [-3.832, -8.942, -1.807], [-3.832, -6.387, -1.807], [-3.832, -1.278, -1.807], [-6.387, -8.942, -1.807], [-6.387, -6.387, -1.807], [-1.278, -3.832, -1.807], [-3.832, -3.832, -1.807], [-1.278, 0.0, -0.903], [-3.832, -7.665, -0.903], [-3.832, -5.11, -0.903], [-3.832, 0.0, -0.903], [-6.387, -7.665, -0.903], [-6.387, -5.11, -0.903], [-1.278, -2.555, -0.903], [-3.832, -2.555, -0.903], [-5.11, -2.555, 0.0], [0.0, 0.0, 0.0], [-2.555, -7.665, 0.0], [-2.555, -2.555, 0.0], [-2.555, 0.0, 0.0], [-5.11, -7.665, 0.0], [-5.11, -5.11, 0.0], [-2.555, -5.11, 0.0], [-5.11, -1.278, 0.903], [-2.555, -8.942, 0.903], [-2.555, -6.387, 0.903], [-2.555, -1.278, 0.903], [-5.11, -8.942, 0.903], [-5.11, -6.387, 0.903], [-5.11, -3.832, 0.903], [-2.555, -3.832, 0.903], [-3.832, -3.832, 1.807], [-3.832, -1.278, 1.807], [-6.387, -8.942, 1.807], [-1.278, -3.832, 1.807], [-1.278, -1.278, 1.807], [-3.832, -8.942, 1.807], [-3.832, -6.387, 1.807], [-6.387, -6.387, 1.807], [-3.832, -2.555, 2.71], [-3.832, 0.0, 2.71], [-6.387, -7.665, 2.71], [-1.278, -2.555, 2.71], [-1.278, 0.0, 2.71], [-3.832, -7.665, 2.71], [-3.832, -5.11, 2.71], [-6.387, -5.11, 2.71], [-2.563, -5.117, 3.616], [-2.553, -2.561, 3.6], [-2.543, 0.004, 3.594], [-5.115, -5.113, 3.619], [-5.11, -2.562, 3.601], [0.008, 0.002, 3.597], [-2.557, -7.659, 3.616], [-5.114, -7.654, 3.618], [-5.076, -1.269, 4.486], [-2.541, -1.274, 4.488], [-5.127, -3.832, 4.511], [-2.535, -8.947, 4.505], [-2.578, -3.836, 4.512], [-5.102, -8.944, 4.512], [-5.13, -6.392, 4.541], [-2.573, -6.388, 4.538], [-1.242, -1.272, 5.329], [-3.814, -8.943, 5.379], [-1.329, -3.826, 5.427], [-3.846, -3.837, 5.423], [-3.795, -1.279, 5.414], [-6.367, -8.956, 5.429], [-6.418, -6.386, 5.462], [-3.865, -6.394, 5.475], [-1.207, -2.519, 6.204], [-3.768, -10.222, 6.272], [-1.339, -5.111, 6.322], [-3.792, -7.706, 6.316], [-3.968, -5.093, 6.334], [-3.816, -0.024, 6.354], [-3.833, -2.554, 6.367], [-6.418, -7.663, 6.394], [-5.247, -4.995, 7.099], [-5.149, -2.48, 7.134], [-2.582, -7.819, 7.157], [-5.104, -0.035, 7.188], [-2.256, -1.408, 7.646], [-4.98, -8.837, 7.774], [-3.388, -4.221, 8.2], [-5.926, -3.677, 8.647], [-2.459, -8.922, 8.722], [-6.181, -6.414, 8.859], [-4.822, -1.382, 9.254], [-3.733, -7.084, 10.055], [-2.319, -2.133, 10.327], [-2.245, -4.784, 10.378], [-3.701, -9.874, 10.436], [-6.071, -9.136, 10.769], [-4.773, -4.038, 10.883], [-6.061, -6.512, 11.936], [-4.785, -1.379, 12.062], [-2.251, -0.646, 12.377], [-3.498, -5.798, 12.283], [-3.489, -8.504, 12.611], [-2.172, -3.455, 12.72], [-6.117, -9.085, 13.818], [-4.789, -4.029, 13.866], [-3.481, -1.632, 14.221], [-4.762, -6.753, 14.165], [-0.937, -0.877, 14.56], [-2.204, -6.012, 14.536], [-3.436, -8.464, 15.684], [-2.14, -3.392, 15.709], [-4.719, -2.616, 16.06], [-6.001, -7.734, 16.049], [-3.395, -0.208, 16.363], [-4.662, -5.38, 16.358]]}, "structure_relaxed_in_r2scan": {"lattice_angstrom": [[-5.11, 0.0, 0.0], [-2.555, -10.22, 0.0], [-0.641, 4.607, 29.276]], "species": ["Ta", "Ta", "Ni", "Ni", "Ta", "Ta", "Ta", "Ta", "Ni", "Ni", "Ta", "Ta", "B", "N", "N", "N", "N", "N", "B", "B", "B", "B", "B", "B", "B", "B", "N", "N", "N", "N", "N", "N", "N", "N", "B", "B", "B", "B", "B", "B", "B", "B", "N", "N", "N", "N", "N", "N", "N", "N", "B", "B", "B", "B", "B", "B", "B", "B", "N", "N", "N", "N", "N", "N", "N", "N", "B", "B", "B", "B", "B", "B", "B", "B", "N", "N", "N", "N", "N", "N", "N", "N", "B", "B", "B", "B", "B", "B", "B", "B", "N", "N", "N", "N", "N", "N", "N", "N", "B", "B", "B", "B", "B", "B", "B", "B", "N", "N", "N", "N", "N", "N", "N", "N", "B", "B", "B", "B", "B", "B", "B", "B", "N", "N", "N", "N", "N", "N", "N", "N", "B", "B", "B", "B", "B", "B", "B", "B", "N", "N", "N", "N", "N", "N", "N", "N", "B", "B", "B", "B", "Ta", "Ta", "Ta", "Ni", "Ni", "Ta", "Ta", "Ta", "Ta", "Ni", "Ni", "Ta", "Ta", "Ta", "Ta", "Ni", "Ni", "Ta", "Ta", "Ta", "Ta", "Ni", "Ni", "Ta", "Ta", "Ta", "Ta", "Ni", "Ni", "Ta", "Ta"], "cartesian_positions_angstrom": [[-5.29, -5.422, -11.746], [-3.971, -0.312, -11.711], [-3.981, -3.104, -11.38], [-5.224, -8.157, -11.349], [-2.634, -7.366, -11.111], [-1.38, -2.319, -11.05], [-3.885, -9.923, -10.048], [-2.629, -4.837, -9.868], [-5.245, -3.93, -9.4], [-6.357, -9.192, -9.435], [-5.096, -6.687, -9.264], [-3.762, -1.779, -9.262], [-1.308, -1.834, -8.475], [-6.357, -5.094, -8.218], [-3.856, -5.166, -8.182], [-6.427, -7.742, -8.125], [-1.275, -0.234, -8.037], [-3.834, -0.163, -8.011], [-2.553, -5.103, -7.306], [-5.115, -5.081, -7.262], [-5.161, -2.489, -7.213], [-2.513, -2.471, -7.213], [-2.552, -0.051, -7.184], [-5.108, -0.056, -7.195], [-5.189, -7.697, -7.182], [-2.386, -7.689, -7.148], [-2.544, -3.807, -6.389], [-5.112, -3.798, -6.362], [-2.55, -6.387, -6.37], [-5.123, -6.382, -6.32], [-5.085, -8.954, -6.32], [-2.571, -8.95, -6.329], [-5.107, -1.288, -6.249], [-2.559, -1.284, -6.238], [-3.824, -3.812, -5.45], [-1.278, -3.818, -5.441], [-3.834, -6.386, -5.44], [-6.38, -6.38, -5.415], [-3.828, -8.944, -5.409], [-6.376, -8.955, -5.408], [-1.277, -1.282, -5.369], [-3.834, -1.284, -5.378], [-3.825, -5.102, -4.544], [-1.281, -5.103, -4.532], [-3.828, -7.657, -4.523], [-6.387, -7.664, -4.518], [-1.28, -2.565, -4.5], [-3.832, -2.563, -4.506], [-3.83, -10.216, -4.492], [-6.39, -10.213, -4.498], [-5.111, -10.216, -3.601], [-5.104, -7.663, -3.613], [-5.105, -5.105, -3.624], [-2.556, -10.217, -3.6], [-2.556, -7.663, -3.612], [-2.554, -5.105, -3.62], [-2.557, -2.565, -3.606], [-5.109, -2.565, -3.607], [-5.11, -8.942, -2.71], [-5.11, -6.387, -2.71], [-5.11, -3.832, -2.71], [-2.555, -8.942, -2.71], [-2.555, -6.387, -2.71], [-2.555, -3.832, -2.71], [-2.555, -1.278, -2.71], [-5.11, -1.278, -2.71], [-1.278, -1.278, -1.807], [-3.832, -8.942, -1.807], [-3.832, -6.387, -1.807], [-3.832, -1.278, -1.807], [-6.387, -8.942, -1.807], [-6.387, -6.387, -1.807], [-1.278, -3.832, -1.807], [-3.832, -3.832, -1.807], [-1.278, 0.0, -0.903], [-3.832, -7.665, -0.903], [-3.832, -5.11, -0.903], [-3.832, 0.0, -0.903], [-6.387, -7.665, -0.903], [-6.387, -5.11, -0.903], [-1.278, -2.555, -0.903], [-3.832, -2.555, -0.903], [-5.11, -2.555, 0.0], [0.0, 0.0, 0.0], [-2.555, -7.665, 0.0], [-2.555, -2.555, 0.0], [-2.555, 0.0, 0.0], [-5.11, -7.665, 0.0], [-5.11, -5.11, 0.0], [-2.555, -5.11, 0.0], [-5.11, -1.278, 0.903], [-2.555, -8.942, 0.903], [-2.555, -6.387, 0.903], [-2.555, -1.278, 0.903], [-5.11, -8.942, 0.903], [-5.11, -6.387, 0.903], [-5.11, -3.832, 0.903], [-2.555, -3.832, 0.903], [-3.832, -3.832, 1.807], [-3.832, -1.278, 1.807], [-6.387, -8.942, 1.807], [-1.278, -3.832, 1.807], [-1.278, -1.278, 1.807], [-3.832, -8.942, 1.807], [-3.832, -6.387, 1.807], [-6.387, -6.387, 1.807], [-3.832, -2.555, 2.71], [-3.832, 0.0, 2.71], [-6.387, -7.665, 2.71], [-1.278, -2.555, 2.71], [-1.278, 0.0, 2.71], [-3.832, -7.665, 2.71], [-3.832, -5.11, 2.71], [-6.387, -5.11, 2.71], [-2.565, -5.121, 3.629], [-2.559, -2.558, 3.609], [-2.555, 0.006, 3.602], [-5.117, -5.11, 3.626], [-5.105, -2.556, 3.605], [0.018, 0.008, 3.596], [-2.554, -7.661, 3.624], [-5.118, -7.657, 3.623], [-5.069, -1.264, 4.473], [-2.544, -1.274, 4.489], [-5.119, -3.828, 4.514], [-2.531, -8.949, 4.501], [-2.574, -3.837, 4.526], [-5.104, -8.942, 4.517], [-5.139, -6.39, 4.542], [-2.58, -6.387, 4.552], [-1.235, -1.267, 5.322], [-3.811, -8.948, 5.38], [-1.317, -3.821, 5.431], [-3.849, -3.831, 5.431], [-3.794, -1.268, 5.417], [-6.364, -8.952, 5.44], [-6.426, -6.387, 5.485], [-3.881, -6.408, 5.476], [-1.201, -2.516, 6.2], [-3.755, -10.232, 6.264], [-1.359, -5.088, 6.392], [-3.795, -7.71, 6.308], [-3.98, -5.106, 6.34], [-3.81, -0.02, 6.348], [-3.833, -2.537, 6.374], [-6.417, -7.672, 6.391], [-5.235, -5.002, 7.127], [-5.142, -2.464, 7.13], [-2.585, -7.835, 7.124], [-5.099, -0.02, 7.147], [-2.253, -1.464, 7.659], [-4.924, -8.824, 7.815], [-3.251, -4.358, 8.155], [-5.833, -3.686, 8.648], [-2.439, -8.913, 8.688], [-6.162, -6.469, 8.964], [-4.848, -1.291, 9.26], [-3.707, -7.117, 10.092], [-2.337, -2.136, 10.283], [-2.222, -4.766, 10.411], [-3.686, -9.84, 10.456], [-6.092, -9.106, 10.752], [-4.761, -4.028, 10.875], [-6.032, -6.509, 11.926], [-4.772, -1.356, 12.046], [-2.23, -0.62, 12.354], [-3.462, -5.765, 12.29], [-3.449, -8.474, 12.624], [-2.144, -3.411, 12.713], [-6.07, -9.085, 13.814], [-4.757, -4.017, 13.845], [-3.437, -1.605, 14.208], [-4.718, -6.729, 14.152], [-0.886, -0.853, 14.55], [-2.155, -5.987, 14.52], [-3.368, -8.432, 15.634], [-2.092, -3.332, 15.664], [-4.661, -2.601, 16.044], [-5.926, -7.702, 16.037], [-3.314, -0.191, 16.36], [-4.567, -5.317, 16.345]]}}, {"contact_face": "(310)", "contact_strains_percent": [5.5, 4.5], "area_angstrom2": 52.2, "formula": "B74N74Ni14Ta28", "electron_barrier_eV": 2.71, "hole_barrier_eV": 3.07, "interface_energy_J_per_m2": 3.68, "k_mesh": [6, 4, 1], "largest_force_eV_per_angstrom": 0.318, "relaxation_settled": true, "thickest_mixed_layer_angstrom": 0.0, "contact_atoms": 42, "contact_atoms_over_3.6_angstrom_from_the_semiconductors": 22, "structure_from_the_learned_potential": {"lattice_angstrom": [[-5.11, 0.0, 0.0], [-2.555, -10.22, 0.0], [1.011, 2.777, 30.135]], "species": ["Ta", "Ta", "Ni", "Ni", "Ta", "Ta", "Ta", "Ta", "Ni", "Ta", "Ta", "Ni", "B", "N", "N", "N", "N", "N", "B", "B", "B", "B", "B", "B", "B", "B", "N", "N", "N", "N", "N", "N", "N", "N", "B", "B", "B", "B", "B", "B", "B", "B", "N", "N", "N", "N", "N", "N", "N", "N", "B", "B", "B", "B", "B", "B", "B", "B", "N", "N", "N", "N", "N", "N", "N", "N", "B", "B", "B", "B", "B", "B", "B", "B", "N", "N", "N", "N", "N", "N", "N", "N", "B", "B", "B", "B", "B", "B", "B", "B", "N", "N", "N", "N", "N", "N", "N", "N", "B", "B", "B", "B", "B", "B", "B", "B", "N", "N", "N", "N", "N", "N", "N", "N", "B", "B", "B", "B", "B", "B", "B", "B", "N", "N", "N", "N", "N", "N", "N", "N", "B", "B", "B", "B", "B", "B", "B", "B", "N", "N", "N", "N", "N", "N", "N", "N", "B", "B", "B", "B", "B", "B", "B", "B", "N", "N", "N", "N", "N", "B", "Ni", "Ni", "Ta", "Ta", "Ta", "Ta", "Ta", "Ta", "Ni", "Ni", "Ta", "Ta", "Ta", "Ta", "Ni", "Ni", "Ta", "Ta", "Ta", "Ta", "Ni", "Ni", "Ta", "Ta", "Ta", "Ta", "Ni", "Ni", "Ta", "Ta"], "cartesian_positions_angstrom": [[-2.459, -7.268, -11.722], [-2.43, -3.73, -11.519], [-6.268, -9.669, -11.35], [-3.758, -9.647, -11.322], [-5.053, -1.821, -11.037], [-5.035, -5.137, -10.859], [-5.032, -7.888, -9.938], [-2.474, -1.007, -9.538], [-3.611, -3.44, -9.198], [-2.506, -6.194, -9.219], [-2.41, -9.41, -9.216], [-1.156, -3.155, -8.888], [-4.674, -1.891, -8.805], [-3.759, -7.695, -8.201], [-6.405, -7.738, -8.183], [-1.25, -4.977, -8.106], [-3.778, -5.012, -8.104], [-1.329, -0.089, -8.055], [-5.08, -5.085, -7.306], [-5.098, -7.667, -7.297], [-2.433, -2.574, -7.256], [-2.552, -7.694, -7.223], [-5.177, -2.532, -7.207], [-2.524, -5.033, -7.189], [-2.469, -0.011, -7.15], [-0.174, -0.052, -7.109], [-5.098, -6.394, -6.369], [-2.588, -1.308, -6.349], [-5.137, -8.944, -6.34], [-5.084, -3.794, -6.335], [-2.538, -3.782, -6.305], [-2.534, -6.386, -6.314], [-2.584, -8.962, -6.285], [-5.137, -1.301, -6.283], [-3.831, -6.382, -5.442], [-6.369, -6.393, -5.431], [-3.827, -3.807, -5.411], [-1.252, -3.82, -5.404], [-6.398, -8.95, -5.406], [-3.838, -1.296, -5.397], [-3.859, -8.933, -5.385], [-1.297, -1.299, -5.363], [-3.829, -5.104, -4.533], [-6.37, -5.109, -4.528], [-6.384, -7.672, -4.52], [-3.841, -7.657, -4.518], [-3.833, -0.008, -4.517], [-3.845, -10.221, -4.512], [-1.279, -2.561, -4.496], [-3.832, -2.553, -4.505], [-5.113, -10.22, -3.604], [-5.115, -7.66, -3.605], [-5.101, -5.109, -3.607], [-2.557, -10.22, -3.607], [-2.554, -7.656, -3.61], [-2.552, -5.113, -3.615], [-2.56, -2.56, -3.6], [-5.104, -2.558, -3.599], [-5.11, -8.942, -2.71], [-5.11, -6.387, -2.71], [-5.11, -3.832, -2.71], [-2.555, -8.942, -2.71], [-2.555, -6.387, -2.71], [-2.555, -3.832, -2.71], [-2.555, -1.278, -2.71], [-5.11, -1.278, -2.71], [-1.278, -1.278, -1.807], [-3.832, -8.942, -1.807], [-3.832, -6.387, -1.807], [-3.832, -1.278, -1.807], [-6.387, -8.942, -1.807], [-6.387, -6.387, -1.807], [-1.278, -3.832, -1.807], [-3.832, -3.832, -1.807], [-1.278, 0.0, -0.903], [-3.832, -7.665, -0.903], [-3.832, -5.11, -0.903], [-3.832, 0.0, -0.903], [-6.387, -7.665, -0.903], [-6.387, -5.11, -0.903], [-1.278, -2.555, -0.903], [-3.832, -2.555, -0.903], [-5.11, -2.555, 0.0], [0.0, 0.0, 0.0], [-2.555, -7.665, 0.0], [-2.555, -2.555, 0.0], [-2.555, 0.0, 0.0], [-5.11, -7.665, 0.0], [-5.11, -5.11, 0.0], [-2.555, -5.11, 0.0], [-5.11, -1.278, 0.903], [-2.555, -8.942, 0.903], [-2.555, -6.387, 0.903], [-2.555, -1.278, 0.903], [-5.11, -8.942, 0.903], [-5.11, -6.387, 0.903], [-5.11, -3.832, 0.903], [-2.555, -3.832, 0.903], [-3.832, -3.832, 1.807], [-3.832, -1.278, 1.807], [-6.387, -8.942, 1.807], [-1.278, -3.832, 1.807], [-1.278, -1.278, 1.807], [-3.832, -8.942, 1.807], [-3.832, -6.387, 1.807], [-6.387, -6.387, 1.807], [-3.832, -2.555, 2.71], [-3.832, 0.0, 2.71], [-6.387, -7.665, 2.71], [-1.278, -2.555, 2.71], [-1.278, 0.0, 2.71], [-3.832, -7.665, 2.71], [-3.832, -5.11, 2.71], [-6.387, -5.11, 2.71], [-2.555, -5.108, 3.598], [-2.554, -2.562, 3.604], [-2.555, 0.005, 3.598], [-5.106, -5.113, 3.599], [-5.112, -2.562, 3.599], [-0.002, 0.001, 3.592], [-2.552, -7.656, 3.594], [-5.109, -7.657, 3.598], [-5.118, -1.282, 4.494], [-2.567, -1.28, 4.508], [-2.561, -8.936, 4.495], [-2.548, -6.373, 4.501], [-5.112, -8.931, 4.515], [-5.103, -6.384, 4.512], [-5.11, -3.848, 4.517], [-2.554, -3.845, 4.529], [-1.283, -1.28, 5.377], [-3.85, -1.278, 5.376], [-3.824, -8.923, 5.392], [-6.386, -6.375, 5.39], [-6.403, -8.917, 5.384], [-3.815, -6.379, 5.397], [-3.84, -3.861, 5.423], [-1.267, -3.859, 5.423], [-3.848, -0.005, 6.277], [-3.855, -2.555, 6.298], [-1.286, -0.007, 6.304], [-1.276, -2.553, 6.307], [-6.412, -7.632, 6.296], [-3.8, -7.654, 6.324], [-3.83, -5.144, 6.366], [-6.353, -5.134, 6.374], [-2.566, -10.113, 7.052], [-5.121, -2.578, 7.098], [-2.54, -7.348, 7.163], [-5.11, -7.623, 7.189], [-5.091, -5.473, 7.235], [-2.561, -0.013, 7.237], [-2.566, -2.539, 7.25], [-2.514, -5.122, 7.313], [-5.217, -8.887, 8.026], [-2.599, -1.268, 8.12], [-2.57, -3.794, 8.119], [-2.518, -9.735, 8.406], [-5.113, -2.62, 8.497], [-6.496, -8.784, 8.883], [-5.185, -6.54, 9.05], [-2.578, -6.795, 9.053], [-4.157, -4.32, 9.332], [-4.143, -1.065, 9.548], [-1.647, -2.589, 9.815], [-4.086, -9.164, 9.836], [-1.448, -5.148, 11.068], [-6.575, -8.27, 11.133], [-2.7, -0.639, 11.474], [-0.285, -0.647, 11.51], [-3.972, -6.556, 11.536], [-3.97, -3.135, 11.76], [-4.022, -9.021, 12.916], [-1.45, -2.411, 13.003], [-2.738, -4.803, 13.241], [-5.278, -4.793, 13.237], [-6.563, -7.128, 13.538], [-4.017, -0.392, 13.631], [-4.001, -2.998, 14.805], [-4.01, -6.472, 14.788], [-5.288, -8.878, 15.118], [-2.729, -8.877, 15.117], [-1.452, -1.069, 15.446], [-1.449, -4.493, 15.441], [-6.564, -7.125, 16.602], [-4.006, -0.376, 16.732], [-5.272, -2.726, 17.029], [-2.737, -2.72, 17.042], [-4.003, -5.14, 17.19], [-4.006, -8.649, 17.339]]}, "structure_relaxed_in_r2scan": {"lattice_angstrom": [[-5.11, 0.0, 0.0], [-2.555, -10.22, 0.0], [1.071, 2.936, 30.239]], "species": ["Ta", "Ta", "Ni", "Ni", "Ta", "Ta", "Ta", "Ta", "Ni", "Ta", "Ta", "Ni", "B", "N", "N", "N", "N", "N", "B", "B", "B", "B", "B", "B", "B", "B", "N", "N", "N", "N", "N", "N", "N", "N", "B", "B", "B", "B", "B", "B", "B", "B", "N", "N", "N", "N", "N", "N", "N", "N", "B", "B", "B", "B", "B", "B", "B", "B", "N", "N", "N", "N", "N", "N", "N", "N", "B", "B", "B", "B", "B", "B", "B", "B", "N", "N", "N", "N", "N", "N", "N", "N", "B", "B", "B", "B", "B", "B", "B", "B", "N", "N", "N", "N", "N", "N", "N", "N", "B", "B", "B", "B", "B", "B", "B", "B", "N", "N", "N", "N", "N", "N", "N", "N", "B", "B", "B", "B", "B", "B", "B", "B", "N", "N", "N", "N", "N", "N", "N", "N", "B", "B", "B", "B", "B", "B", "B", "B", "N", "N", "N", "N", "N", "N", "N", "N", "B", "B", "B", "B", "B", "B", "B", "B", "N", "N", "N", "N", "N", "B", "Ni", "Ni", "Ta", "Ta", "Ta", "Ta", "Ta", "Ta", "Ni", "Ni", "Ta", "Ta", "Ta", "Ta", "Ni", "Ni", "Ta", "Ta", "Ta", "Ta", "Ni", "Ni", "Ta", "Ta", "Ta", "Ta", "Ni", "Ni", "Ta", "Ta"], "cartesian_positions_angstrom": [[-2.507, -7.263, -11.707], [-2.464, -3.748, -11.528], [-6.307, -9.69, -11.397], [-3.801, -9.666, -11.401], [-5.1, -1.861, -11.044], [-5.08, -5.252, -10.978], [-5.063, -7.876, -9.96], [-2.505, -1.006, -9.585], [-3.685, -3.468, -9.211], [-2.51, -6.149, -9.21], [-2.491, -9.338, -9.304], [-1.216, -3.157, -8.898], [-4.739, -1.926, -8.856], [-3.774, -7.686, -8.202], [-6.408, -7.725, -8.187], [-1.257, -4.988, -8.078], [-3.781, -5.011, -8.083], [-1.343, -0.097, -8.082], [-5.084, -5.095, -7.287], [-5.102, -7.662, -7.296], [-2.426, -2.582, -7.234], [-2.552, -7.7, -7.239], [-5.177, -2.559, -7.214], [-2.524, -5.024, -7.168], [-2.442, -0.002, -7.14], [-0.146, -0.05, -7.148], [-5.093, -6.397, -6.354], [-2.577, -1.299, -6.341], [-5.128, -8.941, -6.342], [-5.09, -3.815, -6.32], [-2.539, -3.789, -6.283], [-2.54, -6.39, -6.313], [-2.583, -8.965, -6.302], [-5.127, -1.302, -6.306], [-3.825, -6.39, -5.441], [-6.374, -6.392, -5.441], [-3.829, -3.813, -5.415], [-1.256, -3.823, -5.4], [-6.402, -8.952, -5.429], [-3.84, -1.296, -5.42], [-3.846, -8.934, -5.402], [-1.285, -1.292, -5.387], [-3.831, -5.109, -4.526], [-6.371, -5.113, -4.518], [-6.385, -7.674, -4.526], [-3.841, -7.663, -4.515], [-3.835, -0.01, -4.522], [-3.85, -10.224, -4.512], [-1.275, -2.55, -4.497], [-3.836, -2.55, -4.5], [-5.12, -10.22, -3.605], [-5.114, -7.662, -3.613], [-5.102, -5.113, -3.613], [-2.557, -10.22, -3.611], [-2.555, -7.664, -3.616], [-2.553, -5.111, -3.619], [-2.554, -2.557, -3.599], [-5.113, -2.553, -3.596], [-5.11, -8.942, -2.71], [-5.11, -6.387, -2.71], [-5.11, -3.832, -2.71], [-2.555, -8.942, -2.71], [-2.555, -6.387, -2.71], [-2.555, -3.832, -2.71], [-2.555, -1.278, -2.71], [-5.11, -1.278, -2.71], [-1.278, -1.278, -1.807], [-3.832, -8.942, -1.807], [-3.832, -6.387, -1.807], [-3.832, -1.278, -1.807], [-6.387, -8.942, -1.807], [-6.387, -6.387, -1.807], [-1.278, -3.832, -1.807], [-3.832, -3.832, -1.807], [-1.278, 0.0, -0.903], [-3.832, -7.665, -0.903], [-3.832, -5.11, -0.903], [-3.832, 0.0, -0.903], [-6.387, -7.665, -0.903], [-6.387, -5.11, -0.903], [-1.278, -2.555, -0.903], [-3.832, -2.555, -0.903], [-5.11, -2.555, 0.0], [0.0, 0.0, 0.0], [-2.555, -7.665, 0.0], [-2.555, -2.555, 0.0], [-2.555, 0.0, 0.0], [-5.11, -7.665, 0.0], [-5.11, -5.11, 0.0], [-2.555, -5.11, 0.0], [-5.11, -1.278, 0.903], [-2.555, -8.942, 0.903], [-2.555, -6.387, 0.903], [-2.555, -1.278, 0.903], [-5.11, -8.942, 0.903], [-5.11, -6.387, 0.903], [-5.11, -3.832, 0.903], [-2.555, -3.832, 0.903], [-3.832, -3.832, 1.807], [-3.832, -1.278, 1.807], [-6.387, -8.942, 1.807], [-1.278, -3.832, 1.807], [-1.278, -1.278, 1.807], [-3.832, -8.942, 1.807], [-3.832, -6.387, 1.807], [-6.387, -6.387, 1.807], [-3.832, -2.555, 2.71], [-3.832, 0.0, 2.71], [-6.387, -7.665, 2.71], [-1.278, -2.555, 2.71], [-1.278, 0.0, 2.71], [-3.832, -7.665, 2.71], [-3.832, -5.11, 2.71], [-6.387, -5.11, 2.71], [-2.554, -5.11, 3.614], [-2.556, -2.562, 3.616], [-2.554, 0.011, 3.613], [-5.11, -5.106, 3.615], [-5.113, -2.566, 3.613], [-0.004, 0.006, 3.606], [-2.554, -7.653, 3.604], [-5.106, -7.644, 3.609], [-5.116, -1.278, 4.498], [-2.558, -1.276, 4.506], [-2.554, -8.927, 4.504], [-2.544, -6.38, 4.507], [-5.104, -8.915, 4.517], [-5.103, -6.379, 4.52], [-5.111, -3.846, 4.527], [-2.554, -3.848, 4.536], [-1.284, -1.284, 5.398], [-3.843, -1.282, 5.389], [-3.819, -8.918, 5.412], [-6.383, -6.366, 5.418], [-6.391, -8.912, 5.4], [-3.81, -6.365, 5.414], [-3.842, -3.853, 5.438], [-1.27, -3.85, 5.445], [-3.839, -0.001, 6.281], [-3.86, -2.552, 6.3], [-1.28, -0.006, 6.313], [-1.293, -2.553, 6.312], [-6.398, -7.628, 6.315], [-3.788, -7.642, 6.335], [-3.821, -5.135, 6.358], [-6.363, -5.126, 6.382], [-2.552, -10.117, 7.061], [-5.133, -2.589, 7.103], [-2.525, -7.356, 7.201], [-5.089, -7.592, 7.2], [-5.083, -5.39, 7.278], [-2.566, 0.0, 7.26], [-2.596, -2.541, 7.264], [-2.526, -5.089, 7.32], [-5.216, -8.873, 8.038], [-2.63, -1.267, 8.117], [-2.593, -3.777, 8.136], [-2.515, -9.683, 8.384], [-5.144, -2.531, 8.501], [-6.512, -8.719, 8.867], [-5.233, -6.515, 9.116], [-2.591, -6.785, 9.078], [-4.207, -4.258, 9.331], [-4.169, -1.011, 9.545], [-1.651, -2.496, 9.84], [-4.055, -9.072, 9.813], [-1.452, -5.024, 11.071], [-6.549, -8.243, 11.149], [-2.681, -0.534, 11.497], [-0.249, -0.559, 11.521], [-3.977, -6.448, 11.53], [-3.905, -3.016, 11.732], [-4.024, -8.918, 12.931], [-1.411, -2.271, 13.055], [-2.711, -4.691, 13.277], [-5.231, -4.68, 13.247], [-6.506, -7.017, 13.539], [-4.001, -0.253, 13.671], [-3.962, -2.859, 14.819], [-3.972, -6.352, 14.876], [-5.262, -8.745, 15.176], [-2.704, -8.732, 15.157], [-1.445, -0.901, 15.441], [-1.413, -4.356, 15.47], [-6.511, -6.972, 16.635], [-4.0, -0.236, 16.826], [-5.275, -2.57, 17.041], [-2.697, -2.569, 17.071], [-3.992, -4.966, 17.24], [-3.949, -8.535, 17.388]]}}], "run_times": ["structure search with the learned potential PET-MAD, 2 runs (181 to 190 atoms): 1,269 to 1,786 s each on 16 vCPUs (AMD EPYC).", "r²SCAN relaxation in our DFT code, 2 runs (181 to 190 atoms): 574 to 1,310 s each on 16 vCPUs (AMD EPYC).", "r²SCAN single point in our DFT code (181 atoms): 974 s on 16 vCPUs (AMD EPYC).", "r²SCAN single point in our DFT code (190 atoms): 188 s on 16 vCPUs (AMD EPYC)."]}